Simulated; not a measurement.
{"formula": "CaCuRhF6", "space_group": "P4_2nm", "property": "refractive index and optical absorption", "method": {"name": "r²SCAN by independent particles, moved to HSE06's gap, without excitons, local fields, phonons or spin–orbit coupling", "program": "dft"}, "notes": ["The onsets share the error of HSE06's gap. In our tests on 13 compounds of Ru, Rh or Os without moments, to which it gave under 2.3 eV, HSE06's gap was always wider than the measured one, by 0.35 eV on average.", "The remaining notes are on the crystal's structure and ground state.", "r²SCAN puts Cu's and Ag's filled d levels too high, so such a compound's gap is typically 1 to 2 eV too narrow, and can close."], "caution": "Some of these results are doubtful; see the notes after them.", "values": {"refractive_index_at_long_wavelengths": 2.23, "electronic_permittivity": 4.98, "refractive_index_at_589_nm": 1.86, "refractive_index_at_589_nm_by_polarisation": {"across c": 1.83, "along c": 1.92}, "birefringence_at_long_wavelengths": 0.139, "birefringence_at_589_nm": 0.09, "abbe_number": null, "onset_of_direct_absorption_at_1_per_μm_eV": 1.75, "onset_above_band_gap_eV": 0.04, "onset_of_direct_absorption_at_10_per_μm_eV": 1.84, "direct_absorption_at_589_nm_per_μm": 57, "efficiency_of_an_ideal_solar_cell_0.5_μm_thick_by_direct_absorption_percent": 26.6}, "structure": {"cell": {"a": 4.928, "c": 9.941}, "sites": [["Ca", "2a", 0, 0, 0], ["Cu", "2a", 0, 0, 0.3288], ["Rh", "2a", 0, 0, 0.6678], ["F", "4c", 0.1813, 0.1813, 0.5086], ["F", "4c", 0.1981, 0.1981, 0.8174], ["F", "4c", 0.21, 0.21, 0.1728]], "relaxed_in": "r²SCAN", "starting_structure": "a calculated one from the Alexandria database"}, "ground_state": {"method": "r²SCAN", "program": "dft", "energy_above_hull_meV_per_atom": 128, "magnetic_order": "none"}, "notes_on_the_results": {"notes": ["The shift to HSE06's gap, of 0.98 eV, is probably set by d or f levels. It would then be false for the other transitions, and this spectrum far from the real one.", "Every transition is moved up by 0.98 eV, which makes the least direct gap 1.70 eV, as in HSE06. That is also its band gap.", "The transition across r²SCAN's least direct gap, at A, is weak: its Kane energy 2|p|²/m is 0.02 eV, as a mean over polarisations (0.00 across c and 0.06 along c). No transition at that point up to 3.0 eV higher has a mean Kane energy of 1 eV.", "The polarisations' onsets lie close together: their spread, from where one reaches 1 per μm to where all do, is 0.05 eV.", "Up to 9 eV, the mean ε₂, smoothed by 0.1 eV, has peaks of 16 at 2.0 eV, 0.32 at 3.9 eV and 4.3 at 8.2 eV.", "Light of 589 nm lies above the direct gap, so the index there is the real part of a complex one, which we haven't tested and which can change fast with the wavelength. The mean index doesn't rise from 656 nm to 486, where it is 4.53 and 0.77, so it has no Abbe number.", "Sunlight (AM1.5G) offers 22.4 mA/cm² above the band gap of 1.70 eV, of which a film 500 nm thick on a mirror, with no reflection at its front, absorbs 20.6. With only the radiative loss of a perfect absorber with that gap, a film's efficiency would be 26.6%. That is as uncertain as the absorption near the edge.", "The shift exceeds the gap that it corrects, so the strength of the absorption near the edge is uncertain."], "on_the_method": {"known_error": "In our test on pyrite, in which so large a shift was set by d levels, this method put the edge of absorption over 1 eV too high."}}, "run_times": {"this_property": ["HSE06 single point (18 atoms, 64 k-points): 25 s on 16 vCPUs (AMD EPYC).", "r²SCAN single point with independent-particle optics (18 atoms, 128 k-points, 161 bands, k·p interpolation between the k-points): 97 s on 4 vCPUs (AMD EPYC).", "r²SCAN single point with independent-particle optics (18 atoms, 128 k-points, 1 k-point for the optics, 44 empty bands): 46 s on 4 vCPUs (AMD EPYC).", "Together these used 16 vCPU-minutes."]}}